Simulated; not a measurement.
{"formula": "FrTaCl6", "space_group": "C2/c", "property": "relaxed structure and formation energy", "method": {"name": "r²SCAN+rVV10", "program": "dft", "known_error": "On compounds with a large volume per atom in our tests, it missed measured formation enthalpies by 0.06 eV per atom and volumes by 1.7% on average."}, "notes": ["A learned potential took the relaxation's first steps, and DFT finished it. No distortion of lower symmetry was looked for, except any that an order of spins or orbitals brings, so the crystal may be unstable against one.", "The values with spin–orbit coupling rest on a further run, with no atom moved. All the others leave it out.", "The hull is built from a list of measured and predicted phases of these elements, in the same method. Most of those were relaxed by a learned potential and then loosely by DFT, which in a few left the potential's cell as it was.", "A label such as Cl1 counts that element's sites, in the structure's order.", "The formation energy is relative to bcc Fr (a calculated form, as the solid has never been made), bcc Ta and Cl₂ molecules.", "Our list of phases has no other structure of this formula, so none was compared.", "Nearly all the compounds of Fr from which the hull is built are copies of like elements' compounds, so a missing competing phase is likelier than usual.", "Francium has no stable isotope, so this crystal is radioactive.", "The gap of a halide in r²SCAN+rVV10 is typically 25 to 35% too narrow, by our tests."], "values": {"formation_energy_eV_per_atom": -1.909, "energy_above_hull_meV_per_atom": 0, "band_gap_eV": 3.17, "gap_is_direct": false, "least_direct_gap_eV": 3.2, "density_g_per_cm3": 4.42, "volume_Å3_per_atom": 28.97, "magnetic_order": "none", "formation_energy_with_spin_orbit_eV_per_atom": -1.907, "band_gap_with_spin_orbit_eV": 3.09, "least_direct_gap_with_spin_orbit_eV": 3.12, "dimensions_of_bonding": 3, "is_polar": false, "nearest_neighbours_Å": {"Ta–Cl": 2.36, "Fr–Cl": 3.59}, "neighbours": {"Fr": "12 Cl at 3.59 to 3.70 Å [FrCl₁₂ anticuboctahedron]", "Ta": "6 Cl at 2.36 Å [TaCl₆ octahedron]", "Cl1": "1 Ta at 2.36 Å and 2 Fr at 3.67 and 3.68 Å", "Cl2": "1 Ta at 2.36 Å and 2 Fr at 3.65 and 3.70 Å", "Cl3": "1 Ta at 2.36 Å and 2 Fr at 3.59 and 3.64 Å"}, "lowest_mixture_of_other_formulas": [{"formula": "TaCl5", "space_group": "C2/m", "share_of_atoms": 0.5, "formation_energy_eV_per_atom": -1.654, "structure_is_from": "the Materials Project"}, {"formula": "Fr3TaCl8", "space_group": "P6_3mc", "share_of_atoms": 0.5, "formation_energy_eV_per_atom": -1.977, "structure_is_by_analogy": true}], "energy_above_that_mixture_meV_per_atom": -93}, "structure": {"cell": {"a": 12.214, "b": 6.292, "c": 12.313, "beta": 101.53}, "sites": [["Fr", "4e", 0, 0.1122, 0.25], ["Ta", "4c", 0.25, 0.25, 0], ["Cl", "8f", 0.0806, 0.3887, 0.8983], ["Cl", "8f", 0.1541, 0.0563, 0.5396], ["Cl", "8f", 0.2155, 0.4163, 0.1617]], "relaxed_in": "r²SCAN+rVV10", "before_relaxation": {"source": "a guess, made by putting other elements into another crystal's structure, with its cell estimated from like compounds, by learned potentials and a fit to DFT's volumes", "space_group": "C2/c", "cell": {"a": 12.369, "b": 6.505, "c": 12.48, "beta": 102.16}, "sites": [["Fr", "4e", 0, 0.1091, 0.25], ["Ta", "4c", 0.25, 0.25, 0], ["Cl", "8f", 0.0829, 0.391, 0.896], ["Cl", "8f", 0.1518, 0.0488, 0.5345], ["Cl", "8f", 0.2146, 0.4078, 0.1613]]}}, "notes_on_the_results": {"notes": ["The relaxed crystal is itself among the listed phases, one built by analogy with a form of CsTaCl₆.", "No moments survive from a start with parallel spins.", "The band gap is indirect, from a point near k = (0.25, 0.03, −0.17) to the zone-boundary point k = (0.5, 0.5, −0.5). The least direct gap lies at the zone-boundary point k = (0.5, 0.5, −0.5). Here k is in the reciprocal axes of the conventional cell."]}, "run_times": {"relaxation_and_ground_state": ["The learned potential PET-MAD, first guess at the structure, which DFT may not use (16 atoms): 17 s on 4 vCPUs (AMD EPYC).", "r²SCAN+rVV10 single point, 2 runs (16 atoms): 15 s (80 k-points) and 26 s (24 k-points, spin-polarised) on 16 vCPUs (AMD EPYC).", "r²SCAN+rVV10 single point (16 atoms, 16 k-points): 42 s on 4 vCPUs (Intel Xeon).", "r²SCAN+rVV10 relaxation (16 atoms, 24 k-points, 6 steps): 52 s on 16 vCPUs (AMD EPYC).", "r²SCAN+rVV10 single point with band energies, 3 runs (16 atoms, 24 k-points): from 13 s (bands at 17 k-points) to 20 s (bands at 60 k-points) on 16 vCPUs (AMD EPYC), summing to 52 s.", "r²SCAN+rVV10+SOC single point with band energies (16 atoms, 16 k-points, bands at 9 k-points): 52 s on 16 vCPUs (AMD EPYC).", "Together these used 56 vCPU-minutes."]}}